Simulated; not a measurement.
{"formula": "Ag3As11", "space_group": "Cm", "property": "electric field gradients and quadrupole couplings", "method": {"name": "r²SCAN+rVV10", "program": "dft", "known_error": "In our tests on 74 crystals, 83 quadrupole couplings of various elements lay typically 10% from the measured ones, and within 25% four times in five, though small ones can be far off."}, "notes": ["The gradients are for atoms at rest. Vzz is the tensor's principal value of largest size. A coupling is the size of eQVzz/h, for the isotope's tabulated quadrupole moment Q (Stone, IAEA, INDC(NDS)-0833, 2021). A site's number counts its element's sites in the structure's order."], "caution": "Some of these results are doubtful; see the notes after them.", "structure": {"cell": {"a": 14.088, "b": 8.021, "c": 6.984, "beta": 119.92}, "sites": [["Ag", "2a", 0, 0, 0], ["Ag", "2a", 0.302, 0, 0.8319], ["Ag", "2a", 0.6154, 0, 0.8458], ["As", "2a", 0.1081, 0, 0.788], ["As", "2a", 0.5123, 0, 0.0685], ["As", "2a", 0.7876, 0, 0.7892], ["As", "4b", 0.0163, 0.2417, 0.5615], ["As", "4b", 0.0729, 0.2441, 0.2815], ["As", "4b", 0.267, 0.2619, 0.5573], ["As", "4b", 0.3279, 0.345, 0.2991]], "relaxed_in": "r²SCAN+rVV10", "starting_structure": "a calculated one from the Open Quantum Materials Database"}, "values": {"sites": {"Ag1": {"Vzz_1e21_V_per_m2": 4.95, "asymmetry": 0.87}, "Ag2": {"Vzz_1e21_V_per_m2": -10.3, "asymmetry": 0.45}, "Ag3": {"Vzz_1e21_V_per_m2": -9.91, "asymmetry": 0.29}, "As1": {"Vzz_1e21_V_per_m2": -23.0, "asymmetry": 0.81, "Vzz_axis": "at 86° to its shortest bond (to As)", "isotope": "75As", "quadrupole_coupling_size_MHz": 173, "highest_NQR_line_MHz": 95.3}, "As2": {"Vzz_1e21_V_per_m2": -21.4, "asymmetry": 0.64, "Vzz_axis": "along a", "isotope": "75As", "quadrupole_coupling_size_MHz": 161, "highest_NQR_line_MHz": 85.9}, "As3": {"Vzz_1e21_V_per_m2": -21.6, "asymmetry": 0.67, "Vzz_axis": "at 87° to its shortest bond (to As)", "isotope": "75As", "quadrupole_coupling_size_MHz": 162, "highest_NQR_line_MHz": 86.8}, "As4": {"Vzz_1e21_V_per_m2": -15.1, "asymmetry": 0.07, "Vzz_axis": "at 56° to its shortest bond (to As)", "isotope": "75As", "quadrupole_coupling_size_MHz": 113, "highest_NQR_line_MHz": 56.7}, "As5": {"Vzz_1e21_V_per_m2": -12.7, "asymmetry": 0.16, "Vzz_axis": "towards a neighbouring Ag", "isotope": "75As", "quadrupole_coupling_size_MHz": 95.5, "highest_NQR_line_MHz": 47.9}, "As6": {"Vzz_1e21_V_per_m2": -15.6, "asymmetry": 0.07, "Vzz_axis": "at 55° to its shortest bond (to As)", "isotope": "75As", "quadrupole_coupling_size_MHz": 117, "highest_NQR_line_MHz": 58.7}, "As7": {"Vzz_1e21_V_per_m2": -16.9, "asymmetry": 0.52, "Vzz_axis": "at 66° to its shortest bond (to As)", "isotope": "75As", "quadrupole_coupling_size_MHz": 127, "highest_NQR_line_MHz": 66.5}}}, "ground_state": {"method": "r²SCAN+rVV10", "program": "dft", "energy_above_hull_meV_per_atom": 45, "magnetic_order": "none"}, "notes_on_the_results": {"notes": ["By Löwdin's projections, As1's p orbital along the axis of Vzz holds 1.53 electrons, and the two across it 1.03 each on average; As2's p orbital along the axis of Vzz holds 1.53 electrons, and the two across it 1.04 each on average; As3's p orbital along the axis of Vzz holds 1.52 electrons, and the two across it 1.03 each on average. These counts move charge from anions to cations, so they compare only between sites with like neighbours, and to about 0.03 electron. In our tests such counts followed large changes of a gradient, but not always those of about 10%.", "Where the asymmetry is near 1, Vzz's sign and axis say little.", "The remaining notes are on the crystal's structure and ground state.", "In r²SCAN+rVV10, a gap as narrow as this crystal's is often half the real one, or less."]}, "run_times": {"this_property": ["r²SCAN+rVV10 single point with electric field gradients (14 atoms, 135 k-points): 25 s on 16 vCPUs (AMD EPYC).", "r²SCAN+rVV10 single point (14 atoms, 135 k-points): 35 s on 16 vCPUs (AMD EPYC).", "Together these used 16 vCPU-minutes."]}}